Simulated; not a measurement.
{"formula": "Hf3O3N2", "space_group": "Cmcm", "property": "point defect", "of": {"defect": "interstitial Hf"}, "method": {"name": "r²SCAN supercell at one k-point, searched from several starting structures in PBEsol, corrected for its size, and set against HSE06's band edges", "program": "VASP 6.6.1, with our DFT code for the band edges and the permittivity, and pydefect 0.10.1 for the correction"}, "notes": ["Charges from +4 to 0 were calculated, in a supercell of 80 atoms whose images lie 10.5 Å apart. There, at one mean-value k-point, away from Γ, VASP relaxed twelve defect structures with PBEsol, and then, with r²SCAN, the best at each charge that the defect held. A relaxation stops, often at its first step in the second functional, once it is predicted to gain under 4 meV more in the first or 8 meV in the second, and that gain is counted. One that runs out of steps may have up to 50 meV left. The size correction (after Kumagai and Oba) uses a static permittivity of 12 to 22 by axis.", "The remaining notes are on the crystal's structure and ground state.", "The gap in r²SCAN is typically 20 to 30% too narrow, by our tests."], "caution": "Some of these results are doubtful; see the notes after them.", "structure": {"cell": {"a": 4.031, "b": 10.51, "c": 10.535}, "sites": [["Hf", "4c", 0, 0.1918, 0.25], ["Hf", "8f", 0, 0.1438, 0.5571], ["O", "4c", 0, 0.7519, 0.25], ["O", "8f", 0, 0.0436, 0.116], ["N", "8f", 0, 0.3008, 0.0789]], "relaxed_in": "r²SCAN", "starting_structure": "a calculated one from the Materials Project"}, "values": {"host_band_gap_eV": 4.58, "stable_charges": [4, 3, 2, 1, 0], "further_charges_may_be_stable": true, "transition_levels": [{"charges": "+4/+3", "above_valence_band_eV": 2.73, "below_conduction_band_eV": 1.84}, {"charges": "+3/+2", "above_valence_band_eV": 2.94, "below_conduction_band_eV": 1.64}, {"charges": "+2/+1", "above_valence_band_eV": 3.06, "below_conduction_band_eV": 1.51}, {"charges": "+1/0", "above_valence_band_eV": 3.35, "below_conduction_band_eV": 1.23}], "formation_energy_with_fermi_level_at_valence_band_top_eV": {"+4": -7.4, "+3": -4.66, "+2": -1.73, "+1": 1.34, "0": 4.68}, "formation_energy_with_fermi_level_in_mid_gap_eV": 1.76, "growth_for_these_energies": {"favours_the_defect": "most", "chemical_potentials_from_elements_at_0_K_eV": {"Hf": -2.05}, "in_equilibrium_with": ["the phases into which the crystal would decompose, in its place", "solid HfO₂ from the Materials Project", "solid Hf₂ON₂ from the Materials Project", "solid HfN from OQMD"]}, "opposite_growth": {"chemical_potentials_from_elements_at_0_K_eV": {"Hf": -3.06}, "in_equilibrium_with": ["the phases into which the crystal would decompose, in its place", "N₂ gas at 1000 K and 1 bar", "solid HfO₂ from the Materials Project", "solid Hf₂ON₂ from the Materials Project"], "adds_to_formation_energy_eV": 1.01}, "unpaired_electrons": {"+4": 0, "+3": 1, "+2": 0, "+1": 1, "0": 0}, "capture_of_a_carrier": {"charge_before": 3, "captures": "hole", "zero_phonon_line_eV": 2.73, "relaxation_energy_eV": 0.8, "mean_phonon_energy_meV": 59, "huang_rhys_factor": 13.7, "classical_barrier_to_nonradiative_capture_eV": 1.16, "emission_peak_if_radiative_eV": 1.93, "emission_width_at_300_K_eV": 0.57}}, "ground_state": {"method": "r²SCAN", "program": "our DFT code", "energy_above_hull_meV_per_atom": 25, "magnetic_order": "none"}, "notes_on_the_results": {"notes": ["Aligned by the mean electrostatic potential, HSE06's valence-band top lies 0.48 eV below r²SCAN's, and its conduction-band bottom 0.32 eV above r²SCAN's, whose gap is 3.77 eV with the supercell's settings. These values leave out spin–orbit coupling, which hardly changes the ground state's gap. Unless it is said below, a deep level stays put while those edges move, so its depth changes by that edge's shift.", "At a charge of +4, it has 2 N at 2.18 Å and 4 O at 2.19 Å. At a charge of +3, with one unpaired electron and 53% of the atoms' spin on one Hf, it has 5 O at 2.23 to 2.45 Å and 2 N at 2.37 Å. At a charge of +2, it has 5 O at 2.26 to 2.43 Å and 2 N at 2.45 Å. At a charge of +1, with one unpaired electron and 48% of the atoms' spin on one Hf, it has 4 O at 2.26 Å and 2 N at 2.48 Å. At a charge of 0, it has 4 O at 2.28 Å and 2 N at 2.50 Å.", "These energies put the crystal 7 meV per atom above its competing phases of other formulas, which is within the functional's error, so it is taken as level with them, which narrows the chemical potentials' range or fixes them. From its element at 0 K, whatever else that would form, it costs 2.05 eV less.", "At a charge of +3 the defect can capture a hole from the valence-band top, which frees 2.73 eV. The atoms then move, by 2.6 amu^½ Å in mass-weighted distance, and give 0.80 eV to phonons, so the emission peaks at 1.93 eV. Of that relaxation, 0.33 eV is the correction for the cell's size, mostly for the ions' polarisation beyond it. The motion and its forces are only those within the cell. By the forces that set off that motion, the phonons' mean energy is 59 meV, and so the Huang–Rhys factor is 14. That makes the band 0.51 eV wide at half its height in the cold, and 0.57 eV at 300 K. The two states' parabolas cross 1.2 eV up, which is the classical barrier to capture without light. Any error in HSE06's gap passes into these energies. Stiff modes rule the phonons' mean energy, so the Huang–Rhys factor is a lower bound. This isn't the light of a transition within Hf's own d or f shells, which wasn't calculated. In our tests in GaN, this method's emission peaks were 0.15 to 0.9 eV too low.", "Where Hf has a partly filled d or f shell, its levels are less sure, since r²SCAN misplaces such a shell. No run was made at a negative charge, since the search stops where PBEsol shows no level of the defect's own for more electrons, so such a state isn't ruled out.", "N₂ and O₂ are taken as no richer than at 1000 K and 1 bar, and all else is at 0 K. With the Fermi level less than 1.85 eV above the valence-band top its energy is below zero, so it would form until it had pushed the Fermi level back.", "The size correction reaches 2.1 eV, so the energy at a charge of +4 is less sure. The charges +3 and +2 are stable by 0.10 eV at most, which is within this method's error, so they may not all be stable. Each charge's spin was chosen at a k-point that splits degenerate levels, and in PBEsol unless another came close there, so a higher one may be the true one. Only its likeliest places were calculated, so a lower one may have been missed. Only the nearest neighbours are listed, so longer bonds may be left out. HSE06 often makes so wide a gap too narrow, by a few tenths of an eV or, in the widest, by over 2 eV, so levels may lie further from one edge or both than is given, and one just inside the true gap may be missed. The edges' error also passes into the formation energies of charged states, and of those with a shallow or localised carrier.", "The remaining notes are on the crystal's structure and ground state.", "The crystal lies 25 meV per atom above another structure of this formula, one from our own calculations in space group Cmc2_1."], "on_the_method": {"known_error": "This sort of defect wasn't checked systematically, but donors' levels deeper than 0.1 eV were 0.4 eV from measured ones on average, and anion vacancies' 0.6 eV; formation energies were 0.5 eV off for Schottky and Frenkel pairs, nearly all in halides, and a like calculation of neutral oxygen vacancies was 0.8 eV off."}}, "run_times": {"this_property": ["Our DFT code, r²SCAN single point (16 atoms, 48 k-points): 7 s on 4 vCPUs (Intel Xeon).", "Our DFT code, HSE06 single point with band energies (16 atoms, 24 k-points, bands at 3 k-points): 56 s on 16 vCPUs (Intel Xeon).", "Our DFT code, r²SCAN single point with band energies (16 atoms, 96 k-points, bands at 4 k-points): 12 s on 4 vCPUs (Intel Xeon 6975P-C).", "Our DFT code, r²SCAN DFPT Γ-point phonons, permittivity and Born charges with their ground state (16 atoms, 48 k-points, further k-points of its own for the field's response): 60 s on 16 vCPUs (AMD EPYC).", "pydefect, finite-size charge corrections, 16 runs: 1 to 2 s each on 4 vCPUs (AMD EPYC), summing to 31 s.", "Its runs, timed or not, include those on the perfect crystal, and any on an element, but not those behind its hull of competing phases."]}}